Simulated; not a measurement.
{"formula": "La4W3N10", "space_group": "I4/mmm", "property": "band gap", "method": {"name": "HSE06, without phonons or spin–orbit coupling, but for the values that name the coupling", "program": "dft", "known_error": "In our tests HSE06 closed several narrow gaps, of up to 0.3 eV, and an optical one of 0.75 eV. A zero can also be false where the real crystal has a lower symmetry."}, "notes": ["The calculation keeps the crystal's symmetry, so it could miss a gap that needs orbitals or charges to order, or atoms to pair."], "caution": "The crystal's structure or ground state is in some doubt; see the notes after the results.", "structure": {"cell": {"a": 3.993, "c": 28.668}, "sites": [["La", "4e", 0, 0, 0.298], ["La", "4e", 0, 0, 0.4317], ["W", "2a", 0, 0, 0], ["W", "4e", 0, 0, 0.1414], ["N", "4c", 0, 0.5, 0], ["N", "4e", 0, 0, 0.0696], ["N", "4e", 0, 0, 0.2112], ["N", "8g", 0, 0.5, 0.1395]], "relaxed_in": "r²SCAN", "starting_structure": "a calculated one from the Alexandria database"}, "values": {"band_gap_eV": 0.0, "band_gap_with_spin_orbit_eV": 0.0}, "ground_state": {"method": "r²SCAN", "program": "dft", "energy_above_hull_meV_per_atom": 63, "band_gap_eV": 0.0, "band_gap_with_spin_orbit_eV": 0.0, "magnetic_order": "none"}, "notes_on_the_results": {"notes": ["The valence and conduction bands overlap, by at least 0.34 eV.", "When HSE06 is made self-consistent with spin–orbit coupling, any gap is still under 0.05 eV.", "The remaining notes are on the crystal's structure and ground state.", "The ground state's bands, in r²SCAN, touch or overlap only slightly, and that functional can close a real gap."]}, "run_times": {"this_property": ["HSE06 single point with band energies (17 atoms, 81 k-points, bands at 9 k-points): 48 s on 16 vCPUs (Intel Xeon).", "HSE06 single point (17 atoms, 81 k-points): 22 s on 16 vCPUs (Intel Xeon).", "HSE06+SOC single point with band energies (17 atoms, 81 k-points, bands at 3 k-points): 5.3 min on 32 vCPUs (Intel Xeon).", "Together these used 3.1 vCPU-hours."]}}